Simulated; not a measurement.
{"fragment": "CH3N(C)CH2CH2N(CH2)CH3", "formula": "C6H12N2", "face": "CoAl(110)", "about": "Part of a network of reactions for the thermal atomic layer deposition of CoAl on itself. The slab was cut from the crystal at rev-vdW-DF2's lattice (a = 2.839 Å), and is 6.2 Å thick, with its lowest 50% of atoms held and Al and Co outermost. It's the face that NiAl and RhAl have lowest in rev-vdW-DF2, and its surface energy is 5% above that of CoAl's own lowest, (210), at the middle of the film's range of chemical potentials. In rev-vdW-DF2's tests of this slab with Cl, CO and an adatom, a finer k-mesh than the energies' moved an energy of adsorption by up to 0.02 eV (0.8%), a wider cell (where the site was the same) by 0.006 eV (0.3%), and more held layers by 0.04 eV (1.9%), where the percentages are of those energies' mean size. The clean slab has no moment in rev-vdW-DF2, but r²SCAN+rVV10 has a magnetic state that is 41 meV an atom lower, which isn't used.", "method": "Plane-wave PAW DFT. rev-vdW-DF2 made the structures and vibrations, from starts that learned potentials proposed, and r²SCAN+rVV10, optB88-vdW and RPBE are single points on those structures. optB88-vdW is close kin to rev-vdW-DF2, so their agreement shows little, and RPBE has no dispersion, so it binds large fragments too weakly. A star marks what is adsorbed. Each fragment is alone in its cell on a clean face, where a film that grows is crowded and rough. Energies are electronic, with no zero-point energy unless they say so. The slab is Al32Co32, with its lowest 32 atoms held, in a cell of 0.91 nm² by 22.5 Å, with a dipole correction. Its k-mesh is 2×2 shifted for structures and 3×3 shifted for energies, which are extrapolated from a Gaussian smearing of 0.2 eV. Each energy had a search for lower electronic states. rev-vdW-DF2's also tested for a magnet, and the other methods have spin only where it found one. Free molecules and solids were relaxed in rev-vdW-DF2 too, in cells and meshes of their own, and each method has one cutoff for them and the slab. Atoms count as bonded within 1.22 times the sum of their covalent radii plus 0.1 Å, and hollows of different stacking aren't told apart. Wavenumbers are with the slab held still, so by the reduced mass the stretch of a bond to one of its atoms is too low, by up to about half where that atom is much the lighter.", "search": "The learned potential PET-MAD relaxed 112 starts, which were made by docking it at random sites. It then tried 96 changes to the lowest. Another learned potential relaxed 144 more starts. DFT relaxed 5 of the proposed structures.", "known_errors": ["Against 9 binding energies of H, O and small molecules on Ru, Rh and Ir, derived from measurements, the mean absolute error was 0.33 eV (29% of the mean size) in rev-vdW-DF2, 0.49 (43%) in r²SCAN+rVV10, 0.33 (29%) in optB88-vdW and 0.29 (25%) in RPBE. In rev-vdW-DF2, all of them were too strong. RPBE's error is mostly that of NH₃ and two alkanes, which it binds too weakly or not at all. In rev-vdW-DF2, 7 differences between them of over 0.2 eV (0.61 on average) were 25% off, and 100% had the right sign. So rev-vdW-DF2 missed our pass mark (0.2 eV and 25%, with differences under 50% off and 85% right in sign). Trends between faces are barely tested. No measured case had a halogen, a precursor or a large ligand, or was on Mo or a compound.", "A random 75 early fragments were searched again, about three times as hard and from another seed. In rev-vdW-DF2 that found a state over 0.1 eV lower (3% of a mean formation energy) in 6 of them, by at most 0.8 eV. The larger ones among them had had about 50 to 65 starts on PET-MAD, where later ones have 112."], "first_starts_that_became_something_else_on_PET-MAD": {"cyclo[CH2CH2N(CH2)(CH3)CN(CH3)]*": 2, "CH3N(C)CH2CH2N(CH)CH3* + H*": 1, "cyclo[CCH2N(CH3)CH2CH2N(CH3)]*": 1}, "formation_energy_eV": {"reaction": "6 CH4(g) + 2 NH3(g) → CH3N(C)CH2CH2N(CH2)CH3* + 9 H2(g)", "rev-vdW-DF2": 4.82, "r²SCAN+rVV10": 5.4, "optB88-vdW": 4.89, "RPBE": 7.85, "range": "3.03 eV, 53% of their mean size (0.58 eV without RPBE)", "signs": "agree"}, "in_rev-vdW-DF2": {"bonded": "C to 2 Al and 2 Co; N to 1 Al; C to 1 Al and 2 Co; H to 1 Co", "bonds_to_the_slab_Å": {"C1–Co(s)": [1.85, 1.85], "C1–Al(s)": [2.42, 2.5], "N13–Al(s)": [2.1], "C14–Co(s)": [2.05, 2.17], "C14–Al(s)": [2.43], "H16–Co(s)": [1.72]}, "own_bonds_Å": {"C1–N2": 1.34, "N2–C3": 1.46, "N2–C7": 1.47, "C7–C10": 1.54, "C10–N13": 1.48, "N13–C14": 1.52, "C14–H16": 1.18, "N13–C17": 1.48}, "bader_charge_e": -1.15, "bader_charges_e": {"C1": -0.21, "N2": -1.11, "C3": 0.32, "C7": 0.33, "C10": 0.29, "N13": -1.09, "C14": -0.14, "C17": 0.29}, "work_function_eV": {"clean": 5.0, "with_it": 3.29}, "d_band_centre_of_the_bonded_atoms_when_clean_eV": -0.72, "largest_move_of_a_slab_atom_Å": 0.22, "wavenumbers_cm-1": "73 106 118 134 162 195 221 244 250 271 282 335 394 424 459 477 512 545 599 645 763 826 872 909 995 1006 1024 1067 1090 1100 1111 1158 1171 1223 1251 1262 1311 1348 1360 1394 1397 1418 1425 1429 1432 1442 1461 1465 2152 2871 2882 2896 2899 2921 2946 2967 2984 2994 3017 3032", "poses_and_their_eV_above_it_on_the_structures_mesh": [["C to 2 Al and 2 Co; N to 1 Al; C to 1 Al and 2 Co; H to 1 Co", 0.0], ["C to 2 Al and 2 Co; N to 1 Al; C to 1 Co", 0.18], ["C to 1 Al and 2 Co; N to 1 Al; C to 1 Co", 0.26], ["C to 2 Al and 2 Co; N to 1 Al; C to 1 Co", 0.27], ["C to 1 Al and 2 Co; N to 1 Al; C to 1 Co", 0.4]], "structure_Å": "C1 0.00 0.00 1.18; N2 -0.10 0.11 2.51; C3 -0.94 -0.80 3.30; H4 -1.07 -1.73 2.73; H5 -1.94 -0.36 3.48; H6 -0.46 -1.00 4.27; C7 0.27 1.37 3.16; H8 1.23 1.69 2.71; H9 0.43 1.18 4.23; C10 -0.80 2.46 2.94; H11 -1.20 2.84 3.90; H12 -1.66 2.05 2.38; N13 -0.30 3.62 2.16; C14 -1.44 4.42 1.56; H15 -2.26 4.50 2.31; H16 -1.05 5.53 1.60; C17 0.58 4.43 3.03; H18 1.45 3.84 3.34; H19 0.94 5.31 2.48; H20 0.02 4.77 3.92; Al(s) -1.68 1.19 -0.11; Al(s) 1.78 -1.26 -0.04; Co(s) 0.81 0.99 -0.16; Co(s) -0.70 -1.10 -0.14; Al(s) 0.18 3.31 0.14; Co(s) -0.85 5.67 -0.10; Co(s) -2.32 3.58 -0.08"}, "run_times": ["a search for a fragment's poses with the learned potential PET-MAD (84 atoms): 1,014 s on 16 vCPUs (Intel Xeon).", "relaxations with a learned potential, and not DFT (84 atoms): 38 s on one shared H100.", "rev-vdW-DF2 relaxation of a slab, 6 runs (64 to 84 atoms): 17 to 130 s each on 16 vCPUs (AMD EPYC, Intel Xeon).", "rev-vdW-DF2 single point on a slab, with a search for lower electronic states, 3 runs (64 to 84 atoms): 11 to 383 s each on 16 vCPUs (AMD EPYC).", "r²SCAN+rVV10 single point on a slab, with a search for lower electronic states, 2 runs (64 to 84 atoms): 62 to 136 s each on 16 vCPUs (AMD EPYC, Intel Xeon).", "optB88-vdW single point on a slab, with a search for lower electronic states, 2 runs (64 to 84 atoms): 23 to 28 s each on 16 vCPUs (AMD EPYC).", "RPBE single point on a slab, with a search for lower electronic states, 2 runs (64 to 84 atoms): 15 to 56 s each on 16 vCPUs (AMD EPYC, Intel Xeon).", "rev-vdW-DF2 force constants of an adsorbate by finite differences in the DFT code, 4 runs (84 atoms): 301 to 995 s each on 16 vCPUs (AMD EPYC, Intel Xeon)."]}